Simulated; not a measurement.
{"formula": "Sr2AlIrO6", "space_group": "Fm-3m", "property": "magnetic moments under pressure", "method": {"name": "r²SCAN, from cells of slightly less and more volume with the shape and atoms relaxed, at 0 K", "program": "dft", "known_error": "In our tests of r²SCAN on three strongly magnetic metals, the net moment's fall with pressure was within 12% of the measured one in two of them, but three times too small in YFe₂, and in 29 crystals whose d ln m/d ln V was 1 or more, another meta-GGA found no magnetic order in half, and typically differed by a factor of two in the rest."}, "notes": ["The values leave out spin–orbit coupling.", "The remaining notes are on the crystal's structure and ground state.", "Without a U, r²SCAN can turn an insulating oxide or halide with moments into a metal.", "The magnetic orders were compared without spin–orbit coupling, which is strong on Ir, and can change which is lowest.", "r²SCAN can give a metal moments that are too large, or that the real one lacks, and can choose the wrong order."], "caution": "The crystal's structure or ground state is in some doubt; see the notes after the results.", "values": {"log_moment_slope_with_log_volume": 0.49, "hydrostatic_bulk_modulus_GPa": 189}, "structure": {"cell": {"a": 7.707}, "sites": [["Sr", "8c", 0.25, 0.25, 0.25], ["Al", "4a", 0, 0, 0], ["Ir", "4b", 0.5, 0.5, 0.5], ["O", "24e", 0.2456, 0, 0]], "relaxed_in": "r²SCAN", "starting_structure": "a calculated one from the Alexandria database"}, "ground_state": {"method": "r²SCAN", "program": "dft", "energy_above_hull_meV_per_atom": 0, "magnetic_order": "antiferromagnetic"}, "notes_on_the_results": {"notes": ["With 2% less and more volume (steps of 0.02 in ln V), and the shape and atoms relaxed, in the same magnetic order, the pressure changes by +3.94 and −3.61 GPa, which is a bulk modulus of 189 GPa.", "The integral of the spin density's size, which is 0.18 μB per atom, changes by −1.00% when squeezed and by +0.96% when stretched, so d ln m/d ln V is 0.49.", "The remaining notes are on the crystal's structure and ground state.", "The Ir ions lie on a symmetry axis and, by a rough count from the net moment, may have their d level partly filled. Uniform strains that split it led to no clearly lower state, but no run started from a Jahn–Teller distortion that alternates from ion to ion. So r²SCAN could have missed a gap that needs such a distortion, or an order of the orbitals or charges.", "By the formula's charges, its Ir has four 5d electrons, and in an octahedron spin–orbit coupling usually leaves such an ion with no moment (J = 0). So the real crystal may well have no moments on Ir, and no order of them. In our tests K₂OsBr₆ and Ba₂YIrO₆ kept their moments even with the coupling, though both are really non-magnetic (Warzanowski et al., doi:10.1103/PhysRevB.108.125120, 2023; and Hammerath et al., arXiv:1707.06027, 2017)."]}, "run_times": {"this_property": ["r²SCAN relaxation in a fixed cell, 5 runs (20 atoms, 500 k-points, spin-polarised): from 18 s (1 step) to 28 s (3 steps) on 16 vCPUs (AMD EPYC), summing to 1.9 min."]}}